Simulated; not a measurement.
{"step": "TiCl4* → TiCl3* + Cl*", "covered_by": "Si*, 12 in the cell, or 8.8 a nm²", "face": "C54-TiSi₂(111)", "about": "Part of a network of reactions for the thermal atomic layer deposition of TiSi2 on itself. The slab was cut from the crystal at rev-vdW-DF2's lattice (a = 4.805, b = 8.267, c = 8.541 Å), and is 6.9 Å thick, with its lowest 42% of atoms held and Si outermost. In rev-vdW-DF2 it had the lowest surface energy of 26 endings of 9 low-index faces that aren't polar, each in its smallest cell, at chemical potentials midway between those of the film's equilibria with its two neighbouring solids. In rev-vdW-DF2's tests of this slab with Cl, CO and an adatom, a finer k-mesh than the energies' moved an energy of adsorption by up to 0.01 eV (1.1%), a wider cell (where the site was the same) by 0.006 eV (0.5%), and more held layers by 0.04 eV (3.5%), where the percentages are of those energies' mean size. The film is taken to be this form of the crystal, though it may grow in another, or be amorphous.", "method": "Plane-wave PAW DFT in our DFT code. rev-vdW-DF2 made the structures and vibrations, from starts that learned potentials proposed, and r²SCAN+rVV10, optB88-vdW and RPBE are single points on those structures. optB88-vdW is close kin to rev-vdW-DF2, so their agreement shows little. RPBE has no dispersion, so it binds large fragments too weakly, to the slab and to each other. A star marks what is adsorbed. Energies are electronic, with no zero-point energy unless they say so. PET-MAD ran with D3 dispersion. The slab is Ti24Si48, with its lowest 30 atoms held, in a cell of 1.36 nm² by 25 Å, with a dipole correction. Its k-mesh is 2×2 shifted for structures and 3×3 for energies, which are extrapolated from a Gaussian smearing of 0.2 eV. Each energy had a search for lower electronic states. rev-vdW-DF2's also tested for a magnet, and the other methods have spin only where it found one. In a bond or a structure the slab's atoms are marked (s) and the layer's (l), and z is from the slab's highest atom under the layer alone. Atoms count as bonded within 1.22 times the sum of their covalent radii plus 0.1 Å, and hollows of different stacking aren't told apart. Wavenumbers are with the slab held still, so by the reduced mass the stretch of a bond to one of its atoms is too low, by up to about half where that atom is much the lighter. The layer is held still too, so the stretch of a heavy atom's bond to one of its light atoms can be several times too low. The layer serves as the surface. Its atoms stay near their places in the lowest arrangement found in which all touch the slab, and none of the slab's moves by over about 1.8 Å. Each energy is taken against that layer alone. Whatever the equation names is added to the whole layer. Whether such a layer would form, or last at a process's temperature, isn't tested here. Each reactant and product is at its lowest found, in a cell of its own with the whole layer.", "the_layer_alone_in_rev-vdW-DF2": {"copies_by_their_bonds": {"Si to 4 Si and 2 Ti": 6, "Si to 2 Si and 1 Ti": 6}, "contacts_of_bonding_length_between_copies": {"Si–Si": 12}, "it_rebuilds_the_face": "It moves atoms of the slab by up to about 1.2 Å."}, "search": "The learned potential PET-MAD began 18 scans and 40 guesses with the bonds half made, and refined the lowest. DFT tried 3 of its lowest paths, and a lower one may exist. Moves between sites are taken to be faster than the step.", "known_errors": ["Against 15 barriers of small molecules on Ru, Rh, Ir and NiAl, derived from measurements (three are those of functionals that match molecular beams, one of them RPBE), the mean absolute error was 0.41 eV (46% of the mean size) in rev-vdW-DF2, 0.50 (55%) in r²SCAN+rVV10, 0.35 (39%) in optB88-vdW and 0.16 (18%) in RPBE. On average rev-vdW-DF2 put the 7 from the gas 0.56 eV (77%) too low, the 5 splittings on the surface 0.29 eV (31%) too low and the 3 recombinations 0.28 eV (22%) too high. In rev-vdW-DF2, 29 differences between them of over 0.2 eV (0.87 on average) were 58% off, and 86% had the right sign. So rev-vdW-DF2 missed our pass mark (0.2 eV and 25%, with differences under 50% off and 85% right in sign). RPBE met it. Trends between faces are barely tested. No measured case had a halogen, a precursor or a large ligand, or was on Mo or a silicide.", "In all 26 whole reactions that were checked against tabulated enthalpies (of metal halides, carbonyls and RuO₄), all four methods put the way from the gaseous precursor to the film too far uphill, by a mean 1.6 to 1.9 eV a molecule (47% to 57% of the mean size). Their spread doesn't show this error, and how it's shared among the steps is unknown.", "That check is of clean faces. Among spectators only two values were checked, water's binding among O on Ru and CO's barrier to burning among O on Rh (with 0.44 of a layer, against the measured 0.5), and the mean absolute error was 0.18 eV (20% of the mean size) in rev-vdW-DF2, 0.33 (37%) in r²SCAN+rVV10, 0.18 (21%) in optB88-vdW and 0.27 (30%) in RPBE. These are too few for a pass.", "A lower arrangement may exist. A fragment that is no step's reactant has seldom had such a start.", "Of 161 random states and tops on covered faces, a search twice as long from another seed found one lower by over 0.1 eV for 29 (18%), by 1.12 eV at most, and only a higher one for 25. It found one for 1 of the 2 that had none.", "In 14 random cases with no spin in the narrower cells, VASP's r²SCAN+rVV10 gave the saddles' heights over their two ends within 0.008 eV of this program's on average (1.0% of their mean size), and 0.04 eV at worst."], "outcome": "The top is a saddle that was converged on DFT's forces, with a negative curvature along its mode. DFT relaxations from its two sides gave the structures before and after it. Those could stop at 0.05 eV/Å, so either may be a shelf and no true minimum.", "top_above_the_reactants_eV": {"covered": {"rev-vdW-DF2": 0.3, "r²SCAN+rVV10": 0.3, "optB88-vdW": 0.34, "RPBE": 0.6, "range": "0.30 eV, 78% of their mean size (0.04 eV without RPBE)"}, "clean": {"rev-vdW-DF2": 0.25, "r²SCAN+rVV10": 0.24, "optB88-vdW": 0.21, "RPBE": -0.05}}, "top_above_the_free_molecule_eV": {"covered": {"rev-vdW-DF2": -0.23, "r²SCAN+rVV10": -0.23, "optB88-vdW": -0.31, "RPBE": 0.95, "range": "1.26 eV, 293% of their mean size (0.08 eV without RPBE)", "signs": "differ, but only by RPBE's"}, "clean": {"rev-vdW-DF2": -0.52, "r²SCAN+rVV10": -0.52, "optB88-vdW": -0.58, "RPBE": 0.63}}, "rise_of_the_top_from_the_clean_face_eV": {"rev-vdW-DF2": 0.29, "r²SCAN+rVV10": 0.29, "optB88-vdW": 0.27, "RPBE": 0.32, "range": "0.05 eV, 17% of their mean size (0.02 eV without RPBE)", "signs": "agree"}, "rates": {"about": "By transition-state theory, at kT/h over the highest in free energy of the top and the two sides, with no tunnelling, diffusion or count of equivalent paths. Where two fragments meet, a constant is per site, and is to be multiplied by both coverages. The adsorbate's atoms vibrate harmonically on a rigid slab, with imaginary modes and those under 50 cm⁻¹ raised to that, which understates the entropy of what is loosely bound. They leave out the layer's own vibrations and the entropy of its arrangements. The products apart have no energy here, so no rise to them is counted.", "°C": [200, 300, 400], "forward": {"rev-vdW-DF2_zero_point_change_to_the_top_eV": -0.01, "rev-vdW-DF2_prefactor_over_the_top_at_300_°C_per_s": "8.3e+11", "log10_rate_constant_per_s": {"rev-vdW-DF2": [8.8, 9.4, 9.8], "r²SCAN+rVV10": [8.8, 9.4, 9.7], "optB88-vdW": [8.3, 9.0, 9.4], "RPBE": [5.6, 6.7, 7.5], "range": [3.2, 2.7, 2.3], "range_without_RPBE": [0.5, 0.4, 0.4]}}, "from_the_gas": {"about": "Of an ideal gas that is trapped at every collision, and then either leaves or takes this step, on 15 sites a nm².", "collisions_per_site_and_s_at_10_Pa": [5900.0, 5300.0, 4900.0], "log10_chance_per_collision": {"rev-vdW-DF2": [-2.0, -2.2, -2.4], "r²SCAN+rVV10": [-1.9, -2.2, -2.3], "optB88-vdW": [-1.2, -1.5, -1.8], "RPBE": [-14.6, -12.6, -11.2], "range": [13.4, 11.1, 9.4], "range_without_RPBE": [0.8, 0.7, 0.6]}}}, "in_rev-vdW-DF2": {"apart": {"TiCl4*": "Ti to 1 Si", "Cl*": "Cl to 1 Si"}, "along_the_path": {"before": {"eV_against_the_top_on_the_structures_mesh": -0.21, "parting_Ti1–Cl4_Å": 2.31, "bonded": "Ti to 1 Si"}, "top": {"eV_against_the_top_on_the_structures_mesh": 0.0, "parting_Ti1–Cl4_Å": 2.58, "bonded": "Ti to 2 Si; Cl to 1 Si"}, "after": {"eV_against_the_top_on_the_structures_mesh": -0.34, "parting_Ti1–Cl4_Å": 4.31, "bonded": "Ti to 2 Si; Cl to 1 Si"}}, "at_the_top": {"bonds_to_the_slab_Å": {"Ti1–Si(l)": [2.72, 2.96], "Cl4–Si(l)": [2.33]}, "own_bonds_Å": {"Ti1–Cl2": 2.24, "Ti1–Cl3": 2.24, "Ti1–Cl4": 2.58, "Ti1–Cl5": 2.21}, "bader_charge_e": -0.43, "bader_charges_e": {"Ti1": 1.78, "Cl2": -0.53, "Cl3": -0.54, "Cl4": -0.66, "Cl5": -0.49}, "work_function_eV": {"the_layer_alone": 5.03, "with_it": 5.5}, "wavenumbers_cm-1": "41i 37 45 52 75 92 102 116 135 161 192 204 366 385 432", "structure_Å": "Ti1 0.00 0.00 3.18; Cl2 2.16 -0.60 3.26; Cl3 0.20 2.18 3.66; Cl4 -2.50 0.49 2.73; Cl5 -0.76 -1.25 4.83; Si(l) 0.80 0.59 0.39; Si(l) -0.20 -1.75 1.11; Si(l) -3.20 1.93 1.03"}}, "notes": ["Where a top lies below the reactants or the products, the barrier is only the rise to the higher of those.", "In RPBE the reactant lies above the free molecule at this structure, so barriers and rates from that state mean little there."], "run_times": ["a search for a fragment's layers with the learned potential PET-MAD (102 atoms): 2,171 s on 16 vCPUs (AMD EPYC).", "anneals by molecular dynamics, and relaxations with a learned potential, and not DFT (84 atoms): 143 s on one shared H100.", "relaxations with a learned potential, and not DFT (84 atoms): 1 s on one shared H100.", "rev-vdW-DF2 relaxation of a slab in our DFT code, 2 runs (84 atoms): 62 to 68 s each on 16 vCPUs (AMD EPYC).", "rev-vdW-DF2 single point on a slab in our DFT code, with a search for lower electronic states, 4 runs (84 to 89 atoms): 19 to 446 s each on 16 vCPUs (AMD EPYC).", "a search for a fragment's poses with the learned potential PET-MAD (89 atoms): 1,097 s on 16 vCPUs (Intel Xeon).", "a search for a step's saddles with the learned potential PET-MAD (89 atoms): 614 s on 16 vCPUs (Intel Xeon).", "rev-vdW-DF2 search for a saddle and its ends in our DFT code, with the learned potential PET-MAD choosing the steps (89 atoms): 715 s on 16 vCPUs (AMD EPYC).", "r²SCAN+rVV10 single point on a slab in our DFT code, with a search for lower electronic states, 2 runs (84 to 89 atoms): 125 to 222 s each on 16 vCPUs (AMD EPYC, Intel Xeon).", "optB88-vdW single point on a slab in our DFT code, with a search for lower electronic states, 2 runs (84 to 89 atoms): 35 to 71 s each on 16 vCPUs (AMD EPYC, Intel Xeon).", "RPBE single point on a slab in our DFT code, with a search for lower electronic states, 2 runs (84 to 89 atoms): 36 to 77 s each on 16 vCPUs (Intel Xeon).", "rev-vdW-DF2 force constants of an adsorbate by finite differences in our DFT code (89 atoms): 390 s on 16 vCPUs (AMD EPYC)."]}